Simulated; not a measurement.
{"formula": "Hf(O2)(SO4)", "space_group": "Pnma", "property": "Bader charges", "method": {"name": "r²SCAN, with Bader's analysis of the density", "program": "our DFT code", "known_error": "In our tests on over 100 crystals, our DFT code's and VASP's mean charges of an element differed by 0.01 e in the median, and by about 0.3 e at most, in perchlorates, where our DFT code's match a calculation with all the electrons."}, "notes": ["Sites are numbered by element in the order of the structure's list, and are given only where an element's atoms differ by 0.05 e or more.", "A Bader charge is not an oxidation state: in a salt it's usually smaller, and in an alloy it also counts how the atoms share the space.", "Our own script averages the atoms' charges, and gives any maximum of the density on a bond between two like atoms of a non-metal or metalloid to those atoms.", "The values leave out spin–orbit coupling.", "The remaining notes are on the crystal's structure and ground state.", "The gap in r²SCAN is typically 20 to 30% too narrow, by our tests."], "structure": {"cell": {"a": 11.32, "b": 5.641, "c": 6.813}, "sites": [["Hf", "4c", 0.0703, 0.25, 0.1654], ["S", "4c", 0.3559, 0.25, 0.9545], ["O", "4c", 0.2523, 0.25, 0.0827], ["O", "4c", 0.4635, 0.25, 0.0749], ["O", "8d", 0.0539, 0.0006, 0.9348], ["O", "8d", 0.1472, 0.5373, 0.3304]], "relaxed_in": "r²SCAN", "starting_structure": "a calculated one from the Materials Project"}, "values": {"mean_charges_e": {"Hf": 2.84, "S": 4.2, "O": -1.17}, "charges_of_unlike_sites_e": {"O1": -1.42, "O2": -1.42, "O3": -0.67, "O4": -1.42}, "mean_basin_volumes_Å3": {"Hf": 9.5, "S": 3.3, "O": 14.8}}, "ground_state": {"method": "r²SCAN", "program": "our DFT code", "energy_above_hull_meV_per_atom": 98, "magnetic_order": "none"}, "notes_on_the_results": {"notes": ["The basins leave out 6% of the cell, where the density is under 0.001 electrons per bohr³."]}, "run_times": {"this_property": ["Our DFT code, r²SCAN single point with Bader charges (32 atoms, 100 k-points): 17 s on 16 vCPUs (AMD EPYC)."]}}